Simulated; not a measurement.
{"formula": "YBiO4", "space_group": "C2/c", "property": "vacancy", "of": {"defect": "O vacancy", "site": ["O", "8f", 0.1755, 0.2822, 0.6691], "charge": 0}, "method": {"name": "r²SCAN supercell, relaxed in a fixed cell", "program": "dft", "known_error": "In 25 pure metals the vacancy's energy was 0.3 eV from the measured one on average and up to 1.1 eV off, and O's in twelve oxides 0.8 eV and up to 1.9; no alloy or metallic compound was checked, and of magnetic compounds only two oxides, whose O vacancies were 0.3 and 0.9 eV too high."}, "notes": ["It is in a supercell of 60 atoms that repeats every 10.0 Å.", "In the compound the chemical potential of O is at most its element's, and wherever it is lower, the vacancy costs less by as much.", "Only the neutral defect was calculated, though in a crystal with a gap a charged one may cost less.", "An element's sites are numbered in the order in which the structure lists them.", "The values leave out spin–orbit coupling.", "The remaining notes are on the crystal's structure and ground state.", "The gap in r²SCAN is typically 20 to 30% too narrow, by our tests."], "structure": {"cell": {"a": 7.217, "b": 11.112, "c": 5.237, "beta": 131.08}, "sites": [["Y", "4e", 0, 0.1353, 0.25], ["Bi", "4e", 0, 0.6034, 0.25], ["O", "8f", 0.1755, 0.2822, 0.6691], ["O", "8f", 0.2466, 0.4721, 0.2342]], "relaxed_in": "r²SCAN", "starting_structure": "a calculated one from the Open Quantum Materials Database"}, "values": {"formation_energy_with_its_atom_put_in_its_element_eV": 1.04, "the_same_with_no_atom_moved_eV": 2.47, "element_as": "O₂ molecules", "change_of_net_moment_muB": 0.0}, "ground_state": {"method": "r²SCAN", "program": "dft", "energy_above_hull_meV_per_atom": 0, "magnetic_order": "none"}, "notes_on_the_results": {"notes": ["Of the sites that DFT relaxed, the cheapest is O1.", "Relaxing moves the nearest atoms: 1 Bi by 0.39 Å inwards; 2 Y by 0.21 Å outwards on average. The only distance that shortens by 0.4 Å or more, to under 3.6 Å, is Bi–O, from 3.05 to 2.65 Å.", "The crystal's gap in r²SCAN is 1.23 eV, and the vacancy leaves no level deep in it, and no free electrons or holes. Its filled levels lie in the valence band or near it, so any electrons that it frees lie that low, which doesn't rule out a deep donor.", "A learned potential (PET-OMat) gave DFT its first guesses, and found no other low minimum by pushing the atoms around this vacancy. From the undistorted crystal, DFT reached the same energy. Also relaxed: O2, 0.35 eV higher (its largest move is O's 0.35 Å and its highest filled level lies about 0.4 eV above the valence band)."]}, "run_times": {"this_property": ["The learned potential PET-OMat, relaxations of a supercell with a vacancy (59 atoms, 2 defect positions): 36 s on 16 vCPUs (Intel Xeon).", "r²SCAN relaxation in a fixed cell, 5 runs (2×2×2 k-mesh): from 16 s (59 atoms, 8 steps) to 52 s (59 atoms, 7 steps) on 16 vCPUs, summing to 2.5 min.", "r²SCAN single point, 11 runs (59 atoms): from 14 s to 50 s (both of those: 2×2×2 k-mesh, spin-polarised) on 16 vCPUs, summing to 4.3 min.", "r²SCAN single point, 2 runs (12 atoms): 12 s (40 k-points) and 18 s (120 k-points) on 4 vCPUs (Intel Xeon).", "Together these used 2.0 vCPU-hours.", "Its runs, timed or not, include those on the perfect crystal, but not any shared ones behind its element's energy."]}}